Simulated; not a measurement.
{"formula": "Cs3AmF7", "space_group": "Cm", "property": "Bader charges", "method": {"name": "r²SCAN, with Bader's analysis of the density", "program": "our DFT code", "known_error": "In our tests on over 100 crystals, our DFT code's and VASP's mean charges of an element differed by 0.01 e in the median, and by about 0.3 e at most, in perchlorates, where our DFT code's match a calculation with all the electrons."}, "notes": ["Sites are numbered by element in the order of the structure's list, and are given only where an element's atoms differ by 0.05 e or more.", "A Bader charge is not an oxidation state: in a salt it's usually smaller, and in an alloy it also counts how the atoms share the space.", "Our own script averages the atoms' charges, and gives any maximum of the density on a bond between two like atoms of a non-metal or metalloid to those atoms.", "The values leave out spin–orbit coupling.", "The remaining notes are on the crystal's structure and ground state.", "Nearly all the compounds of Am from which the hull is built are copies of like elements' compounds, so a missing competing phase is likelier than usual.", "A partly filled 5f shell has several states in r²SCAN, and a calculation can end in one that is up to 0.1 eV per atom above the lowest, with another gap and another ranking of the magnetic orders. In our tests against measurement, r²SCAN bound trivalent americium too weakly, by about 0.8 eV for each Am atom, and tetravalent by 0.4. So it can make americium divalent where it really isn't.", "r²SCAN puts the filled 5f levels of americium too high and the empty ones too low, so the real gap may be much wider than r²SCAN's, as it was by 1.5 to 2 eV in our tests of three dioxides.", "With spin–orbit coupling a gap in r²SCAN is usually too narrow, so it needn't be nearer the real one than the gap without.", "r²SCAN can choose the wrong magnetic order, or give one to a crystal that really has none."], "caution": "The crystal's structure or ground state is in some doubt; see the notes after the results.", "structure": {"cell": {"a": 9.84, "b": 9.039, "c": 7.503, "beta": 129.45}, "sites": [["Cs", "2a", 0, 0, 0], ["Cs", "4b", 0.0147, 0.2656, 0.5677], ["Am", "2a", 0.5518, 0, 0.1145], ["F", "2a", 0.3779, 0, 0.1974], ["F", "2a", 0.705, 0, 1.0011], ["F", "2a", 0.8232, 0, 0.4801], ["F", "4b", 0.1196, 0.2737, 0.2722], ["F", "4b", 0.3845, 0.1597, 0.831]], "relaxed_in": "r²SCAN", "starting_structure": "a guess, made by putting other elements into another crystal's structure, with its cell estimated from like compounds, by learned potentials and a fit to DFT's volumes"}, "values": {"mean_charges_e": {"Cs": 0.93, "Am": 2.66, "F": -0.78}, "charges_of_unlike_sites_e": {"F1": -0.76, "F2": -0.75, "F3": -0.81, "F4": -0.78, "F5": -0.78}, "mean_basin_volumes_Å3": {"Cs": 36.5, "Am": 15.4, "F": 17.2}}, "ground_state": {"method": "r²SCAN", "program": "our DFT code", "energy_above_hull_meV_per_atom": 9, "magnetic_order": "ferromagnetic", "kind_of_order_is_decided_in_this_method": false}, "notes_on_the_results": {"notes": ["The basins leave out 5% of the cell, where the density is under 0.001 electrons per bohr³.", "The remaining notes are on the crystal's structure and ground state.", "The crystal lies 9 meV per atom above another structure of this formula, one built by analogy with a form of Na₃CeF₇, in space group Cm too but with its atoms arranged differently.", "The ground state's moments on americium are the spins alone, without the orbital moments that spin–orbit coupling brings. The real moments on americium, and their order, may be quite different, or they may vanish.", "The magnetic order is undecided, since the lowest states are too close to rank with confidence."]}, "run_times": {"this_property": ["Our DFT code, r²SCAN single point with Bader charges (11 atoms, 150 k-points, spin-polarised): 44 s on 16 vCPUs (Intel Xeon)."]}}